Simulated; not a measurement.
{"formula": "Co5NiIr6", "space_group": "Immm", "property": "Bader charges", "method": {"name": "r²SCAN, with Bader's analysis of the density", "program": "our DFT code", "known_error": "In our tests on over 100 crystals, our DFT code's and VASP's mean charges of an element differed by 0.01 e in the median, and by about 0.3 e at most, in perchlorates, where our DFT code's match a calculation with all the electrons."}, "notes": ["Sites are numbered by element in the order of the structure's list, and are given only where an element's atoms differ by 0.05 e or more.", "A Bader charge is not an oxidation state: in a salt it's usually smaller, and in an alloy it also counts how the atoms share the space.", "Our own script averages the atoms' charges, and gives any maximum of the density on a bond between two like atoms of a non-metal or metalloid to those atoms.", "Electrons between the atoms, as in an electride, count as an atom's unless the density has a maximum there.", "The values leave out spin–orbit coupling.", "The remaining notes are on the crystal's structure and ground state.", "r²SCAN puts the magnetic metals Cr, Fe and Co too low in energy beside many of their compounds, so one that has been made can seem unstable, most of all where that element is among its competing phases.", "r²SCAN can give a metal moments that are too large, or that the real one lacks, and can choose the wrong order."], "values": {"mean_charges_e": {"Co": 0.49, "Ni": 0.25, "Ir": -0.45}, "charges_of_unlike_sites_e": {"Co1": 0.52, "Co2": 0.54, "Co3": 0.43}, "mean_basin_volumes_Å3": {"Co": 9.5, "Ni": 9.7, "Ir": 15.8}}, "structure": {"cell": {"a": 3.786, "b": 7.048, "c": 11.366}, "sites": [["Co", "2a", 0, 0, 0], ["Co", "4i", 0, 0, 0.3302], ["Co", "4j", 0.5, 0, 0.1669], ["Ni", "2d", 0.5, 0, 0.5], ["Ir", "4h", 0, 0.2487, 0.5], ["Ir", "8l", 0, 0.2507, 0.1661]], "relaxed_in": "r²SCAN", "starting_structure": "a calculated one from the Alexandria database"}, "ground_state": {"method": "r²SCAN", "program": "our DFT code", "energy_above_hull_meV_per_atom": 67, "magnetic_order": "antiferromagnetic"}, "run_times": {"this_property": ["Our DFT code, r²SCAN single point with Bader charges (24 atoms, 270 k-points, spin-polarised): 91 s on 16 vCPUs (AMD EPYC)."]}}